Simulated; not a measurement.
{"formula": "TlTaS3", "space_group": "Pnma", "property": "band gap under pressure", "method": {"name": "r²SCAN, from cells of slightly less and more volume with the shape and atoms relaxed, at 0 K", "program": "dft", "known_error": "In our tests of r²SCAN on nine mostly stiff crystals without moments, the gap's dE/d ln V was on average 1.0 eV from the measured one and its dE/dP 7 meV per GPa, though a soft crystal's error per GPa can be many times that."}, "notes": ["The slopes leave out spin–orbit coupling, which can change them."], "caution": "The crystal's structure or ground state is in some doubt; see the notes after the results.", "structure": {"cell": {"a": 9.34, "b": 3.519, "c": 14.456}, "sites": [["Tl", "4c", 0.0253, 0.25, 0.1726], ["Ta", "4c", 0.3389, 0.25, 0.9305], ["S", "4c", 0.2461, 0.25, 0.7875], ["S", "4c", 0.3082, 0.25, 0.5], ["S", "4c", 0.479, 0.25, 0.0982]], "relaxed_in": "r²SCAN", "starting_structure": "a measured one from the Crystallography Open Database"}, "values": {"gap_slope_with_pressure_meV_per_GPa": -138, "gap_slope_with_log_volume_eV": 4.4, "least_direct_gap_slope_with_log_volume_eV": 4.28, "hydrostatic_bulk_modulus_GPa": 31.9}, "ground_state": {"method": "r²SCAN", "program": "dft", "energy_above_hull_meV_per_atom": 0, "band_gap_eV": 0.72, "band_gap_with_spin_orbit_eV": 0.73, "magnetic_order": "none"}, "notes_on_the_results": {"notes": ["With 2% less and more volume (steps of 0.02 in ln V), and the shape and atoms relaxed, the pressure changes by +0.69 and −0.59 GPa, which is a bulk modulus of 31.9 GPa. Each 1% of volume changes a by 0.45%, b by 0.14% and c by 0.41%.", "The r²SCAN gap changes by −90 meV when squeezed and by +86 meV when stretched, so dE/d ln V is 4.40 eV and dE/dP is −137.9 meV per GPa.", "The least direct gap changes by −88 meV when squeezed and by +83 meV when stretched, so its dE/d ln V is 4.28 eV and its dE/dP is −133.9 meV per GPa.", "The remaining notes are on the crystal's structure and ground state.", "Without spin–orbit coupling, a narrow gap in r²SCAN of a compound of Sb, Te, Hg or Tl can be too wide as well as too narrow."]}, "run_times": {"this_property": ["r²SCAN relaxation in a fixed cell, 8 runs (20 atoms, 84 k-points): from 11 s (1 step) to 32 s (6 steps) on 16 vCPUs (AMD EPYC), summing to 3.0 min.", "r²SCAN single point with band energies, 3 runs (20 atoms, 60 k-points): from 10 s (bands at 32 k-points) to 14 s (bands at 50 k-points) on 16 vCPUs (AMD EPYC), summing to 36 s.", "Together these used 57 vCPU-minutes."]}}